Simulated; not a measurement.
{"formula": "Ru2Al3", "space_group": "I4/mmm", "property": "optical response and colour of a metal", "method": {"name": "r²SCAN", "program": "dft", "known_error": "In our tests on 21 metals, its reflectance near 633 nm missed the measured one by 4 percentage points in the median, but by 19 to 28 in copper, TiN and AuAl₂, and in an earlier test by 38 in VN."}, "notes": ["The spectrum is that of independent particles, without local fields or spin–orbit coupling. The free electrons' damping isn't calculated, but taken as 0.1 eV. The transitions between bands are smeared by 0.1 eV, and their lifetimes, which would smooth peaks and dips, are left out.", "A reflectance is a flat surface's at normal incidence, and the colour is that of its mirror reflection in daylight. They and ε are means over polarisations. The film is free-standing and has that mean ε, and the sunlight is AM1.5G. The sphere is far smaller than the wavelength, and a value for a range is a mean over photon energy.", "The lowest plasmon is taken as the first energy at which ε₁ rises through zero with an ε₂ under 2, or under 5 if that zero is sharp. The strongest peak of energy loss can lie far higher."], "structure": {"cell": {"a": 3.077, "c": 14.282}, "sites": [["Ru", "4e", 0, 0, 0.3942], ["Al", "2a", 0, 0, 0], ["Al", "4e", 0, 0, 0.1939]], "relaxed_in": "r²SCAN", "starting_structure": "a calculated one from the Materials Project"}, "values": {"unscreened_plasma_energy_of_free_electrons_eV": 4.4, "least_unscreened_plasma_energy_over_polarisations_eV": 3.05, "polarisation_of_plasmon_and_onset": "across c", "lowest_plasmon_eV": 1.34, "interband_onset_eV": null, "width_of_clear_window_above_plasmon_eV": 0.0, "reflectance_percent": {"450 nm": 39, "550 nm": 41, "633 nm": 41, "650 nm": 40}, "permittivity_at_633_nm": {"ε1": 9.3, "ε2": 13}, "interband_ε2": {"0.5 eV": 15, "0.75 eV": 11, "1 eV": 3.1, "1.25 eV": 8.2, "1.5 eV": 11, "2 eV": 13, "3 eV": 12, "5 eV": 8.2}, "colour_CIELAB": {"L*": 70, "a*": -1, "b*": 3, "C*": 3}, "sunlight_absorbed_by_an_opaque_piece_percent": 53, "daylight_through_a_10_nm_film_percent": 32, "width_of_hyperbolic_range_eV": 0.5, "absorption_of_a_small_sphere_in_water_um2_per_um3": {"400 to 700 nm": 11, "700 to 1350 nm": 9.0}, "mean_interband_ε2_from_800_to_2500_nm": 9.2}, "ground_state": {"method": "r²SCAN", "program": "dft", "energy_above_hull_meV_per_atom": 0, "magnetic_order": "none"}, "notes_on_the_results": {"notes": ["The free electrons' plasma energy is 4.40 eV (4.9 across c and 3.1 along c). The plasmon is given for light polarised across c, where the crystal conducts best. With the transitions between bands, the lowest plasmon lies at 1.34 eV, where that polarisation's ε₁ rises through zero and ε₂, with the free electrons' part, is 3.2. With such a loss a zero counts only if its width is under a fifth of its energy, and this one's is 0.19 eV, which depends on the assumed damping. By axis, the lowest plasmons are: 1.34 eV across c and none under 8 eV (a zero at 0.64 eV is too damped) along c.", "Up to 8 eV, the mean ε₂ of the transitions between bands has local peaks of 18 at 0.6 eV, 14 at 2.1 eV, 17 at 3.5 eV and 12 at 6.8 eV. For light polarised across c, the ε₂ of the transitions between bands is already over 1 at 0.3 eV, the lowest energy that is looked at, so no onset is given. It is over 1 at the plasmon, so no clear window, in which it would stay under 1, opens there.", "At 633 nm, by axis, ε is 9.8 + 8.7i across c and 8.4 + 23i along c. Depending on the polarisation, it reflects 35% across c and 52% along c, a contrast of 16 points by the unrounded values.", "Between 0.5 and 5 eV, a small sphere of it in water absorbs with its most prominent peak at 1.25 eV, where its cross-section for each volume is 27 μm² per μm³ and ε is −3.2 + 3.4i for the polarisation that absorbs most. The sphere's plasmon needs ε₁ near −3.5 and a small ε₂.", "From 0.74 eV to 1.24 eV the crystal is hyperbolic: ε₁ is negative for one polarisation and positive for another, and in both larger in size than ε₂. The loss matters least at 0.96 eV, where ε is −19 + 6.9i across c and 20 + 2.8i along c. Its lower end is set by the positive ε₁, where ε is 5.6 + 6.1i along c. Its upper end is set by the negative ε₁, where ε is −3.2 + 3.4i across c."]}, "run_times": {"this_property": ["r²SCAN single point with independent-particle optics (5 atoms, 1,125 k-points, 32 empty bands): 2.0 min on 4 vCPUs (AMD EPYC)."]}}